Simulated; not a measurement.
{"formula": "Ca9Sn3O2", "space_group": "P-3m1", "property": "Mössbauer parameters", "of": {"nucleus": "119Sn"}, "method": {"name": "r²SCAN", "program": "dft", "known_error": "In our tests its isomer shifts missed 27 measured ones by 0.12 mm/s on average, and its splittings were typically a quarter off, and too large for tin(II)."}, "notes": ["The parameters are for atoms at rest. Velocities are for the γ ray of 23.87 keV. The splitting has the sign of eQVzz, for the excited level's tabulated quadrupole moment Q of −132 mb (Stone, IAEA, INDC(NDS)-0833, 2021). A site's number counts its element's sites in the structure's order.", "The isomer shift is against CaSnO₃ or SnO₂, from the density at the nucleus by a straight line that is fitted to the measured shifts of 27 sites. How well it ranks similar crystals hasn't been tested.", "Spin–orbit coupling is left out, which can move the gradients at and beside Sn. In our tests it moved some heavy elements' by next to nothing, and Bi's in Bi₂Se₃ by over half."], "caution": "The crystal's structure or ground state is in some doubt; see the notes after the results.", "structure": {"cell": {"a": 6.902, "c": 8.457}, "sites": [["Ca", "3e", 0.5, 0, 0], ["Ca", "6i", 0.1707, 0.8293, 0.3274], ["Sn", "1a", 0, 0, 0], ["Sn", "2d", "1/3", "2/3", 0.667], ["O", "2d", "1/3", "2/3", 0.1637]], "relaxed_in": "r²SCAN", "starting_structure": "a calculated one from the Alexandria database"}, "values": {"sites": {"Sn1": {"isomer_shift_mm_per_s": 1.67, "quadrupole_splitting_mm_per_s": -0.06, "Vzz_1e21_V_per_m2": 0.78, "asymmetry": 0, "Vzz_axis": "along c"}, "Sn2": {"isomer_shift_mm_per_s": 1.68, "quadrupole_splitting_mm_per_s": 0.02, "Vzz_1e21_V_per_m2": -0.26, "asymmetry": 0, "Vzz_axis": "along c"}}, "mean_isomer_shift_mm_per_s": 1.68}, "ground_state": {"method": "r²SCAN", "program": "dft", "energy_above_hull_meV_per_atom": 20, "magnetic_order": "none"}, "notes_on_the_results": {"notes": ["By Löwdin's projections, Sn1's valence shell holds 1.41 s and 3.66 p electrons, of which the p orbital along the axis of Vzz holds 1.21 electrons, and the two across it 1.22 each on average; Sn2's valence shell holds 1.41 s and 3.65 p electrons, of which the p orbital along the axis of Vzz holds 1.22 electrons, and the two across it 1.21 each on average. These counts move charge from anions to cations, so they compare only between sites with like neighbours, and to about 0.03 electron. In our tests an imbalance of under 0.2 electron followed the gradient poorly. In a few test crystals an s electron was worth about +3.6 mm/s of shift, and a p electron −0.4.", "The remaining notes are on the crystal's structure and ground state.", "In r²SCAN, a gap as narrow as this crystal's is often half the real one, or less."]}, "run_times": {"this_property": ["r²SCAN single point with electric field gradients (14 atoms, 144 k-points): 13 s on 4 vCPUs (AMD EPYC).", "r²SCAN single point (14 atoms, 144 k-points): 14 s on 4 vCPUs (AMD EPYC).", "Together these used 1.8 vCPU-minutes."]}}